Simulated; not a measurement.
{"formula": "Co2TiSn", "space_group": "P6_3/mmc", "property": "orbital make-up of the electronic states", "method": {"name": "r²SCAN, with Löwdin's projections of the states", "program": "our DFT code", "known_error": "In our tests on 61 crystals, our DFT code and VASP agreed within 0.05 eV on a centre and 1 point on a share nine times in ten, but another choice of orbitals often changes a share by 10 to 60% of itself, and typically moves a centre by 0.1 eV, or by 0.3 for an early metal's d and 0.7 for a metal's p."}, "notes": ["Our DFT code projects the states on free atoms' orbitals, made orthogonal by Löwdin's method, and our own script averages over energy, so counts and shares are approximate.", "A shell's centre is the mean energy of the middle 80% of its filled states, over all its element's atoms, and its marks are the means around their 10% and 90% points. Its count includes its share of the bonds, so a formally empty shell has one too.", "Energies are from the Fermi level, and states are counted down to −12 eV, or −17 for Ti 3d, Sn 5s and Sn 5p. A shell may have gaps between its marks, so its centre is a mean and needn't be a level. Weight in a distant band can pull a mark far out, and the centre too.", "Densities of states are of both spins, and are converged to about 5%, except beside narrow peaks and in dips. Those at the Fermi level are averaged over about 0.1 eV, so beside a steep edge they take in its tail.", "The rest of the states lies in shells that aren't named, such as most elements' outer s, or in no orbital, as between the atoms. Most metals' empty p shells aren't projected on, so their neighbours' counts and shares take in part of that weight.", "These states are calculated without spin–orbit coupling, which would split Sn 5p.", "The remaining notes are on the crystal's structure and ground state.", "r²SCAN puts the magnetic metals Cr, Fe and Co too low in energy beside many of their compounds, so one that has been made can seem unstable, most of all where that element is among its competing phases.", "r²SCAN can give a metal moments that are too large, or that the real one lacks, and can choose the wrong order."], "values": {"filled_shells": {"Co 3d": {"electrons_per_atom": 7.9, "centre_eV": -2.38, "lower_mark_eV": -4.1, "upper_mark_eV": -1.0}, "Ti 3d": {"electrons_per_atom": 2.9, "centre_eV": -2.37, "lower_mark_eV": -5.0, "upper_mark_eV": -0.7}, "Sn 5s": {"electrons_per_atom": 1.4, "centre_eV": -8.87, "lower_mark_eV": -10.1, "upper_mark_eV": -5.0}, "Sn 5p": {"electrons_per_atom": 3.3, "centre_eV": -4.03, "lower_mark_eV": -6.1, "upper_mark_eV": -1.2}}, "states_at_the_fermi_level_per_eV_per_atom": 0.2, "mean_states_per_eV_per_atom_in_ranges_from_the_fermi_level": {"−1.5 to 0 eV": 0.85, "−0.3 to 0 eV": 0.17, "0 to 0.3 eV": 0.23, "0 to 1.5 eV": 0.96}, "shares_at_the_fermi_level_percent": {"Ti 3d": 61, "Co 3d": 23, "Sn 5p": 8, "Sn 5s": 1, "the rest": 7}, "states_at_the_fermi_level_per_eV_per_atom_of_its_element": {"Co 3d": 0.093, "Ti 3d": 0.49, "Sn 5s": 0.006, "Sn 5p": 0.062}}, "structure": {"cell": {"a": 4.224, "c": 7.495}, "sites": [["Co", "4f", "1/3", "2/3", 0.5991], ["Ti", "2a", 0, 0, 0], ["Sn", "2c", "1/3", "2/3", 0.25]], "relaxed_in": "r²SCAN", "starting_structure": "a calculated one from the Open Quantum Materials Database"}, "ground_state": {"method": "r²SCAN", "program": "our DFT code", "energy_above_hull_meV_per_atom": 128, "magnetic_order": "ferromagnetic"}, "notes_on_the_results": {"notes": ["Within 1.5 eV of the Fermi level the density of states, per eV and atom and averaged over about 0.1 eV, is highest (1.57) at −1.30 eV. Within 1.5 eV of the Fermi level it is lowest (0.16) at −0.15 eV.", "The remaining notes are on the crystal's structure and ground state.", "The crystal lies 128 meV per atom above another structure of this formula, a measured one (COD 1525529) in space group Fm-3m."]}, "run_times": {"this_property": ["Our DFT code, r²SCAN single point with density of states (8 atoms, 500 k-points, 2,916-point k-mesh for the density of states, spin-polarised): 33 s on 16 vCPUs (Intel Xeon)."]}}